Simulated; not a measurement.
{"formula": "TlCdZrF7", "space_group": "Cmcm", "property": "Bader charges", "method": {"name": "r²SCAN, with Bader's analysis of the density", "program": "our DFT code", "known_error": "In our tests on over 100 crystals, our DFT code's and VASP's mean charges of an element differed by 0.01 e in the median, and by about 0.3 e at most, in perchlorates, where our DFT code's match a calculation with all the electrons."}, "notes": ["A Bader charge is not an oxidation state: in a salt it's usually smaller, and in an alloy it also counts how the atoms share the space.", "Our own script averages the atoms' charges, and gives any maximum of the density on a bond between two like atoms of a non-metal or metalloid to those atoms.", "The values leave out spin–orbit coupling.", "The remaining notes are on the crystal's structure and ground state.", "The gap of a halide in r²SCAN is typically 25 to 35% too narrow, by our tests.", "With spin–orbit coupling a gap in r²SCAN is usually too narrow, so it needn't be nearer the real one than the gap without."], "values": {"mean_charges_e": {"Tl": 0.92, "Cd": 1.56, "Zr": 2.88, "F": -0.77}, "mean_basin_volumes_Å3": {"Tl": 31.0, "Cd": 13.6, "Zr": 9.5, "F": 15.0}}, "structure": {"cell": {"a": 6.835, "b": 11.073, "c": 8.512}, "sites": [["Tl", "4a", 0, 0, 0], ["Cd", "4c", 0, 0.3077, 0.25], ["Zr", "4c", 0, 0.693, 0.25], ["F", "4c", 0, 0.5094, 0.25], ["F", "8f", 0, 0.2962, 0.5132], ["F", "8g", 0.1774, 0.8493, 0.25], ["F", "8g", 0.2043, 0.1413, 0.25]], "relaxed_in": "r²SCAN", "starting_structure": "a calculated one from the Materials Project"}, "ground_state": {"method": "r²SCAN", "program": "our DFT code", "energy_above_hull_meV_per_atom": 2, "magnetic_order": "none"}, "run_times": {"this_property": ["Our DFT code, r²SCAN single point with Bader charges (20 atoms, 144 k-points): 27 s on 4 vCPUs (AMD EPYC)."]}}